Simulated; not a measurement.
{"material": "amorphous AlN", "defect": "Sn in place of Al", "method": "These results are calculated by density functional theory, in the hybrid HSE06 unless a key names another functional. The film is modelled by 6 periodic cells, with no surface, which were chosen from 12 for a low energy and a wide gap. First the learned potential PET-MAD-S 1.6 quenched them from the melt at about 100 K/ps, with springs to keep hot anions from pairing. r²SCAN then aged each by keeping whichever of over 100 local disturbances lowered it, and r²SCAN+rVV10 relaxed it to zero stress. Plain r²SCAN then relaxed its atoms once more. Each site is a random Al atom of a cell. The film only relaxes about the defect, and isn't melted or annealed with it, so an impurity that was there during growth may be bonded otherwise. Our plane-wave PAW DFT code relaxed each charge at fixed volume and spin, first in r²SCAN (500 eV) from distorted starts and from the neighbouring charges' structures, and then in HSE06 (450 eV) from the best of those, at the k-point (¼, ¼, ¼), with Γ too for the band edges. Spin–orbit coupling and zero-point motion are left out. Charged cells have Kumagai and Oba's correction, and vertical levels that of Gake et al., both in our own code, with the film's dielectric constants from perturbation theory in r²SCAN, at Γ in one to three of its cells.", "known_error": "In our tests, mostly on vacancies, H and main-group guests in oxides and nitrides, a site's thermodynamic level in HSE06 moved by 0.05 eV in VASP at the same structures (root mean square), by 0.2 in a cell four times as large, and by 0.2 with 60% more starts, which moved a mean of six sites by 0.1. Most hardly moved, and a few by 1 eV or more. Those starts moved HSE06's vertical levels by 0.4 eV, and formation energies in both HSE06 and r²SCAN by 0.2, apart from two sites in Si₃N₄. Where we compared them, HSE06's gaps of such cells lay from about 1.5 eV under measured ones (SiO₂ and AlN) to about 1 over (Nb₂O₅), so whether a level near an edge is in a real film's gap isn't settled.", "check_against_measurements": "We found no measured level of an identified defect in an amorphous nitride. In HSE06, eleven vertical levels in amorphous oxides were 0.9 eV from measured absorption, photoemission and detrapping energies (root mean square), which misses our bar of 0.6, though an absorption also has the attraction that these leave out. The error in a change was 1.2 eV, against 2.1 for predicting none. HSE06's thermodynamic levels in two silicate glasses failed against redox potentials in melts: under 80% of pairs were in order, and changes were worse than predicting none. A melt compensates each charge and these cells don't, and the errors follow the defect's charge, by about 1 eV for each unit.", "definitions": "A level is the Fermi level at which two relaxed charges are equal in energy, whatever barrier lies between them. A vertical level keeps the atoms of its first charge, and has no attraction between electron and hole. Each method's edges are its own highest filled and lowest empty levels of the same cell with nothing added. They can be tail states, and they and the film's own traps can lie on the miscoordinated atoms that a fast quench leaves. U is the level at which a charge gains an electron less that at which it loses one. It is given only at sites where every carrier is on or beside the defect, and the spin on the Sn changes in both steps with no bond between anions made or broken, so its mean needn't be the difference of the mean levels. A carrier counts as spread if under about half of it lies in a sphere of 15 atoms' volume. So small a cell can't hold a shallow, hydrogen-like state. A state with no unpaired electron is spin-restricted. Each method has its own state of each charge, which is the lowest that it found, except that one with a spread carrier has to be 0.7 eV lower to count, and one with a carrier trapped elsewhere 0.5 eV. Charges that weren't tried can be lower, as the film itself can trap further carriers. A bond is any contact within 0.45 Å of the covalent radii's sum that no third atom bridges at over 80°. Formation energies have the Fermi level at the method's own valence edge, and exchange atoms with grey Sn and fcc Al. They leave out what the glass itself gained, where undoing the defect shows a gain. If the Sn held all the change, its formal valence would be the charge plus 3. An atom's spin or share is that in its Voronoi cell.", "charges_tried": ["+1", "0", "−1"], "site": "6 of 6", "place_angstrom": [7.68, 0.61, 10.3], "bonds_of_the_Al_that_was_there_in_r2scan": "N at 1.87, N at 1.88, N at 1.91, N at 1.99 Å", "the_host_cells_atoms_by_number_of_bonds_in_r2scan": {"Al": {"4": 51, "5": 3}, "N": {"3": 1, "4": 49, "5": 4}}, "structure_before_relaxing_made_from_the_r2scan_host": {"lattice_angstrom": [[10.345, -0.01, -0.03], [-0.01, 10.449, 0.136], [-0.03, 0.136, 10.866]], "positions_angstrom": {"Al1": [2.64, 5.75, 8.43], "Al2": [3.62, 6.28, 2.15], "Al3": [2.04, 7.48, 6.22], "Al4": [5.3, 8.12, 1.53], "Al5": [7.94, 7.96, 10.66], "Al6": [5.84, 3.14, 5.08], "Al7": [6.92, 2.48, 2.46], "Al8": [7.65, 4.36, 9.12], "Al9": [6.53, 1.86, 7.75], "Al10": [9.34, 6.82, 5.36], "Al11": [10.36, 9.59, 3.05], "Al12": [4.44, 0.67, 1.73], "Al13": [5.62, 0.11, 3.79], "Al14": [2.45, 4.37, 10.92], "Al15": [2.85, 9.92, 7.93], "Al16": [1.67, 7.42, 3.79], "Al17": [7.8, 7.5, 7.73], "Al18": [8.33, 1.03, 4.96], "Al19": [0.64, 2.03, 5.98], "Al20": [1.8, 2.66, 8.92], "Al21": [5.23, 5.73, 10.55], "Al22": [6.14, 2.59, 10.86], "Al23": [9.36, 6.73, 2.47], "Al24": [0.4, 8.05, 8.86], "Al25": [0.54, 1.56, 3.34], "Al26": [3.15, 2.39, 3.88], "Al27": [5.68, 9.65, 6.61], "Al28": [4.69, 4.04, 8.49], "Al29": [10.06, 10.11, 10.99], "Al30": [8.53, 9.84, 7.49], "Al31": [0.27, 9.4, 5.95], "Al32": [2.78, 9.32, 10.89], "Al33": [9.11, 4.09, 4.35], "Al34": [3.48, 5.15, 5.01], "Al35": [10.17, 5.59, 10.41], "Al36": [5.56, 6.44, 7.21], "Al37": [9.65, 2.34, 0.02], "Al38": [3.6, 1.76, 6.74], "Al39": [4.8, 7.65, 4.52], "Al40": [7.97, 4.5, 6.61], "Al41": [4.19, 0.7, 9.64], "Al42": [6.62, 5.7, 3.8], "Al43": [1.18, 4.6, 2.5], "Al44": [5.08, 8.02, 9.23], "Al45": [2.92, 10.09, 4.82], "Al46": [0.63, 4.9, 7.14], "Al47": [1.4, 7.38, 0.96], "Al48": [4.95, 3.97, 2.18], "Al49": [7.71, 8.61, 4.57], "Al50": [1.81, 1.55, 1.06], "Al51": [8.36, 4.76, 1.29], "Al52": [7.67, 10.29, 2.05], "Al53": [9.46, 1.95, 8.0], "N54": [5.98, 4.13, 9.87], "N55": [0.46, 7.91, 2.46], "N56": [3.27, 7.87, 1.24], "N57": [9.7, 2.33, 4.52], "N58": [6.03, 7.5, 10.78], "N59": [3.22, 0.49, 0.4], "N60": [3.07, 8.22, 4.76], "N61": [5.84, 9.87, 2.08], "N62": [0.7, 6.13, 8.79], "N63": [7.28, 4.28, 4.94], "N64": [0.55, 7.65, 5.19], "N65": [1.05, 10.38, 4.45], "N66": [7.84, 1.72, 0.98], "N67": [8.13, 6.94, 3.87], "N68": [2.37, 2.3, 5.52], "N69": [3.87, 0.68, 3.49], "N70": [0.99, 8.83, 10.5], "N71": [4.44, 6.21, 8.76], "N72": [2.98, 4.07, 9.14], "N73": [9.6, 5.1, 5.93], "N74": [1.31, 5.5, 0.75], "N75": [8.6, 8.37, 6.25], "N76": [0.31, 0.53, 1.61], "N77": [4.03, 4.94, 0.94], "N78": [1.45, 8.81, 7.45], "N79": [6.04, 1.22, 9.56], "N80": [8.82, 8.44, 8.93], "N81": [5.07, 6.1, 5.5], "N82": [7.96, 3.04, 7.82], "N83": [8.89, 6.48, 0.65], "N84": [5.23, 2.29, 1.53], "N85": [1.81, 2.74, 2.59], "N86": [3.94, 10.38, 6.47], "N87": [1.17, 2.86, 10.68], "N88": [6.04, 8.19, 7.69], "N89": [8.58, 10.01, 3.69], "N90": [6.69, 1.64, 4.13], "N91": [2.9, 1.29, 8.42], "N92": [3.86, 9.33, 9.39], "N93": [2.34, 5.64, 6.58], "N94": [5.27, 6.83, 2.89], "N95": [7.3, 5.74, 7.82], "N96": [5.13, 2.9, 6.97], "N97": [8.31, 9.46, 0.56], "N98": [9.69, 4.82, 2.73], "N99": [4.41, 3.75, 4.01], "N100": [9.81, 0.56, 6.61], "N101": [7.1, 0.41, 6.77], "N102": [9.38, 1.06, 9.64], "N103": [6.82, 4.38, 2.23], "N104": [5.96, 9.05, 4.88], "N105": [8.92, 4.17, 10.49], "N106": [0.53, 3.06, 7.61], "N107": [2.39, 5.72, 3.46], "Sn108": [7.68, 0.61, 10.3]}}, "gap_in_hse06_ev": 3.47, "gap_in_r2scan_ev": 2.75, "levels": [{"charges": "+1/0", "above_valence_edge_in_hse06_ev": 1.82, "below_conduction_edge_in_hse06_ev": 1.65, "above_valence_edge_in_r2scan_ev": 1.19}, {"charges": "0/−1", "above_valence_edge_in_hse06_ev": 1.33, "below_conduction_edge_in_hse06_ev": 2.14, "above_valence_edge_in_r2scan_ev": 0.79}, {"charges": "+1/−1", "above_valence_edge_in_hse06_ev": 1.57, "below_conduction_edge_in_hse06_ev": 1.9, "above_valence_edge_in_r2scan_ev": 0.99}], "vertical_levels": [{"from_charge": "+1", "to_charge": "0", "above_valence_edge_in_hse06_ev": 2.97, "below_conduction_edge_in_hse06_ev": 0.5}, {"from_charge": "0", "to_charge": "+1", "above_valence_edge_in_hse06_ev": 0.37, "below_conduction_edge_in_hse06_ev": 3.1}, {"from_charge": "0", "to_charge": "−1", "above_valence_edge_in_hse06_ev": 2.43, "below_conduction_edge_in_hse06_ev": 1.04}, {"from_charge": "−1", "to_charge": "0", "above_valence_edge_in_hse06_ev": 0.32, "below_conduction_edge_in_hse06_ev": 3.15}], "u_by_charge_in_hse06_ev": {"0": -0.49}, "states_in_hse06": [{"charge": "+1", "unpaired_electrons": 0, "lowest_of_the_charges_tried_at_fermi_levels": "below 1.57 eV", "formation_energy_in_r2scan_ev": 2.71, "correction_included_in_hse06_ev": 0.35, "bonds_of_the_added_Sn": "N at 2.07, N at 2.07, N at 2.11, N at 2.19 Å", "unpaired_electrons_tried_in_either_method": [0], "starts": {"HSE06": 1, "r²SCAN": 10}, "largest_force_ev_per_angstrom": 0.042, "relaxed_positions_of_atoms_that_moved_over_0.15_angstrom": {"Al9": [6.42, 1.94, 7.83], "Al18": [8.55, 1.06, 4.7], "Al22": [6.25, 2.59, 10.99], "Al27": [5.63, 9.59, 6.74], "Al52": [7.68, 10.4, 1.93], "N57": [9.8, 2.4, 4.4], "N66": [7.92, 1.8, 1.12], "N79": [5.84, 1.39, 9.64], "N90": [6.76, 1.62, 4.27], "N100": [9.64, 0.6, 6.43], "N101": [6.99, 0.2, 7.52], "Sn108": [7.48, 0.13, 9.65]}}, {"charge": "0", "unpaired_electrons": 1, "carriers": "on or beside the defect", "formation_energy_in_r2scan_ev": 3.9, "bonds_of_the_added_Sn": "N at 2.18, N at 2.23, N at 2.30, N at 2.47 Å", "atoms_with_most_spin": [{"atom": "Sn108", "spin": 0.33}, {"atom": "N97", "spin": 0.25, "from_the_added_atom_angstrom": 2.2, "bonds": "Al at 1.82, Al at 1.85, Al at 1.87, Sn at 2.23 Å"}, {"atom": "N101", "spin": 0.14, "from_the_added_atom_angstrom": 2.3, "bonds": "Al at 1.81, Al at 1.84, Al at 1.92, Sn at 2.30 Å"}], "unpaired_electrons_tried_in_either_method": [1], "starts": {"HSE06": 1, "r²SCAN": 12}, "largest_force_ev_per_angstrom": 0.023, "relaxed_positions_of_atoms_that_moved_over_0.15_angstrom": {"Al18": [8.53, 1.06, 4.72], "Al28": [4.74, 3.49, 8.77], "Al36": [5.46, 6.35, 7.33], "Al37": [9.53, 2.25, 0.04], "Al41": [3.99, 0.8, 9.64], "N57": [9.79, 2.39, 4.41], "N71": [4.32, 6.36, 8.89], "N79": [5.56, 1.73, 9.45], "N91": [2.73, 1.28, 8.35], "N97": [8.43, 9.31, 0.65], "N100": [9.64, 0.61, 6.45], "N101": [6.98, 0.21, 7.46], "Sn108": [7.37, 0.06, 9.72]}}, {"charge": "−1", "unpaired_electrons": 0, "carriers": "on or beside the defect", "lowest_of_the_charges_tried_at_fermi_levels": "above 1.57 eV", "formation_energy_in_r2scan_ev": 4.69, "correction_included_in_hse06_ev": -0.01, "bonds_of_the_added_Sn": "N at 2.14, N at 2.18, Al at 2.88, Al at 3.03 Å", "unpaired_electrons_tried_in_either_method": [0, 2], "starts": {"HSE06": 1, "r²SCAN": 28}, "largest_force_ev_per_angstrom": 0.025, "relaxed_positions_of_atoms_that_moved_over_0.15_angstrom": {"Al28": [4.76, 3.49, 8.7], "Al41": [3.96, 0.83, 9.6], "N71": [4.35, 6.43, 8.85], "N79": [5.47, 1.8, 9.32], "N91": [2.71, 1.28, 8.31], "N97": [8.52, 9.3, 0.72], "N102": [9.55, 1.01, 9.66], "Sn108": [7.58, 0.11, 9.88]}}]}